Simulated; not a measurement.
{"formula": "Ba2AuAl7", "space_group": "P-4m2", "property": "optical response and colour of a metal", "method": {"name": "r²SCAN", "program": "dft", "known_error": "In our tests on 21 metals, its reflectance near 633 nm missed the measured one by 4 percentage points in the median, but by 19 to 28 in copper, TiN and AuAl₂, and in an earlier test by 38 in VN."}, "notes": ["The spectrum is that of independent particles, without local fields or spin–orbit coupling. The free electrons' damping isn't calculated, but taken as 0.1 eV. The transitions between bands are smeared by 0.1 eV, and their lifetimes, which would smooth peaks and dips, are left out.", "A reflectance is a flat surface's at normal incidence, and the colour is that of its mirror reflection in daylight. They and ε are means over polarisations. The film is free-standing and has that mean ε, and the sunlight is AM1.5G. The sphere is far smaller than the wavelength, and a value for a range is a mean over photon energy.", "The lowest plasmon is taken as the first energy at which ε₁ rises through zero with an ε₂ under 2, or under 5 if that zero is sharp. The strongest peak of energy loss can lie far higher. Over 8 eV ε₁ often grazes zero, so the plasmon can be many eV wide, and another zero could have counted. Its energy hasn't been tested against measurement."], "caution": "The crystal's structure or ground state is in some doubt; see the notes after the results.", "values": {"unscreened_plasma_energy_of_free_electrons_eV": 3.78, "least_unscreened_plasma_energy_over_polarisations_eV": 2.36, "polarisation_of_plasmon_and_onset": "across c", "lowest_plasmon_eV": 11.78, "interband_onset_eV": null, "reflectance_percent": {"450 nm": 59, "550 nm": 60, "633 nm": 59, "650 nm": 59}, "permittivity_at_633_nm": {"ε1": 0.75, "ε2": 30}, "interband_ε2": {"0.5 eV": 48, "0.75 eV": 36, "1 eV": 27, "1.25 eV": 22, "1.5 eV": 20, "2 eV": 29, "3 eV": 16, "5 eV": 4.8}, "colour_CIELAB": {"L*": 82, "a*": -1, "b*": 0, "C*": 1}, "sunlight_absorbed_by_an_opaque_piece_percent": 40, "daylight_through_a_10_nm_film_percent": 17, "width_of_hyperbolic_range_eV": 0.0, "absorption_of_a_small_sphere_in_water_um2_per_um3": {"400 to 700 nm": 12, "700 to 1350 nm": 5.4}, "mean_interband_ε2_from_800_to_2500_nm": 29}, "structure": {"cell": {"a": 4.531, "c": 11.354}, "sites": [["Ba", "2g", 0, 0.5, 0.2501], ["Au", "1a", 0, 0, 0], ["Al", "1b", 0.5, 0.5, 0], ["Al", "1c", 0.5, 0.5, 0.5], ["Al", "1d", 0, 0, 0.5], ["Al", "2g", 0, 0.5, 0.6331], ["Al", "2g", 0, 0.5, 0.876]], "relaxed_in": "r²SCAN", "starting_structure": "a calculated one from the Alexandria database"}, "ground_state": {"method": "r²SCAN", "program": "dft", "energy_above_hull_meV_per_atom": 35, "magnetic_order": "none"}, "notes_on_the_results": {"notes": ["The free electrons' plasma energy is 3.78 eV (4.3 across c and 2.4 along c). The plasmon is given for light polarised across c, where the crystal conducts best. That polarisation's ε₁ first rises through zero at 1.27 eV, but with an ε₂ of 19 that is too damped to count as a plasmon. The lowest zero that is sharp, or has little loss, is the plasmon at 11.78 eV.", "Up to 8 eV, the mean ε₂ of the transitions between bands has a local peak of 30 at 1.9 eV. For light polarised across c, the ε₂ of the transitions between bands is already over 1 at 0.3 eV, the lowest energy that is looked at, so no onset is given. A clear window, in which it stays under 1 just above the plasmon, is looked for only where the plasmon lies under 5 eV.", "At 633 nm, depending on the polarisation, it reflects 62% across c and 54% along c, a contrast of 8 points.", "The absorption of a small sphere of it in water has no strong, clear peak between 0.5 and 5 eV, but rises to 108 μm² per μm³ by 5 eV. The sphere's plasmon needs ε₁ near −3.5 and a small ε₂.", "From 0.69 eV to 1.27 eV, ε₁ is negative for one polarisation and positive for another, and that is the widest of several such stretches. But to count as hyperbolic it has to be larger in size than ε₂ in both, and no such range is 0.05 eV wide. Within that stretch it comes nearest at 0.96 eV, where ε is −16 + 27i across c and 10 + 33i along c.", "The remaining notes are on the crystal's structure and ground state.", "The crystal lies 35 meV per atom above another structure of this formula, one built by analogy with a form of La₂AuGa₇, in space group P4mm."]}, "run_times": {"this_property": ["r²SCAN single point with independent-particle optics (10 atoms, 256 k-points, 128-point k-mesh for the optics, 107 bands, k·p interpolation between the k-points): 80 s on 4 vCPUs (AMD EPYC)."]}}